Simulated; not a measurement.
{"material": "amorphous In₇₂Hf₂₈ oxide", "nominal_atomic_percent": {"Hf": 10.61, "In": 27.27, "O": 62.12}, "how_its_cells_were_made": "The learned potential PET-MAD-S 1.6 cooled 6 melts of about 102 atoms (starting temperature 4200 to 4500 K) at 92 to 98 K/ps, with its pressure corrected to DFT's, to 45% of their starting temperature, and then to 300 K in a few ps. VASP, in r²SCAN+rVV10 without spin, then relaxed each glass's atoms and volume at 0 K. Springs kept the hot anions from pairing. So fast a quench leaves more disorder than a real glass has, and the composition may really crystallise or unmix.", "cell": "Number 1 of 6. One cell's values scatter about the glass's.", "atoms_in_the_cell": {"Hf": 11, "In": 28, "O": 64}, "structure": {"method": "A learned potential's quench, last relaxed in r²SCAN+rVV10 by our DFT code.", "cubic_cell_side_angstrom": 11.004, "positions_angstrom": {"Hf": [[9.84, 3.39, 2.78], [5.84, 7.98, 2.25], [5.3, 7.41, 10.0], [4.74, 3.31, 10.43], [0.17, 2.62, 5.94], [0.41, 6.63, 6.05], [6.26, 10.8, 8.08], [8.53, 6.9, 3.6], [8.85, 6.9, 8.73], [7.25, 1.85, 5.52], [4.7, 0.29, 0.63]], "In": [[9.63, 0.65, 8.6], [6.3, 4.59, 8.1], [7.96, 9.47, 10.96], [7.93, 10.73, 2.91], [8.86, 9.58, 6.18], [1.92, 0.72, 3.36], [7.76, 2.28, 0.38], [3.72, 5.67, 1.53], [2.45, 0.31, 9.49], [8.69, 4.62, 5.83], [5.67, 4.97, 4.8], [0.29, 8.84, 9.11], [1.68, 3.25, 0.64], [6.22, 7.67, 6.45], [2.34, 4.17, 4.32], [3.02, 7.64, 4.11], [4.97, 2.47, 3.04], [1.54, 10.45, 6.4], [0.01, 6.37, 0.86], [4.93, 10.26, 4.78], [9.92, 3.83, 9.26], [7.5, 5.54, 0.46], [3.68, 2.18, 6.67], [2.46, 4.81, 8.63], [10.82, 9.02, 3.59], [3.37, 7.79, 7.61], [10.56, 0.46, 0.87], [2.32, 8.65, 1.07]], "O": [[3.24, 3.77, 2.4], [3.21, 1.88, 10.81], [9.26, 9.98, 1.44], [3.22, 0.35, 5.15], [2.07, 6.92, 2.16], [5.2, 5.87, 6.75], [7.78, 10.9, 9.47], [1.96, 6.32, 7.32], [3.09, 4.56, 10.82], [0.36, 10.88, 10.0], [4.2, 3.35, 4.92], [6.29, 10.18, 1.29], [1.07, 7.71, 10.69], [1.98, 3.44, 6.42], [6.39, 0.69, 4.03], [4.7, 6.38, 3.41], [9.55, 1.97, 10.35], [5.38, 8.88, 8.6], [1.32, 8.67, 5.14], [4.32, 7.69, 0.78], [5.44, 5.11, 0.3], [1.15, 10.0, 2.32], [7.37, 6.27, 5.25], [0.66, 0.84, 5.09], [10.53, 10.11, 7.42], [9.25, 5.03, 3.76], [0.53, 3.23, 3.98], [2.2, 1.07, 7.66], [6.64, 3.34, 3.85], [3.82, 0.85, 2.42], [6.87, 7.77, 0.37], [0.91, 3.9, 9.67], [8.63, 4.95, 7.96], [0.8, 1.75, 1.82], [6.73, 3.34, 9.77], [5.54, 1.21, 6.77], [4.27, 3.57, 8.43], [5.72, 2.13, 0.94], [3.22, 10.11, 0.01], [6.82, 6.32, 9.25], [10.04, 7.45, 2.36], [3.82, 6.49, 9.17], [5.09, 0.53, 9.59], [8.06, 0.56, 6.96], [9.38, 8.42, 9.93], [9.13, 2.59, 5.01], [9.8, 7.69, 5.13], [10.6, 7.2, 7.85], [4.28, 9.08, 3.13], [0.17, 4.43, 1.56], [8.9, 1.53, 2.12], [2.17, 9.38, 8.2], [7.28, 8.68, 3.49], [9.43, 5.71, 10.45], [6.43, 9.74, 6.15], [10.73, 4.79, 6.15], [4.17, 8.34, 5.8], [1.8, 6.07, 4.67], [8.45, 3.96, 1.33], [6.88, 3.61, 6.39], [10.2, 2.42, 7.68], [7.06, 6.31, 2.38], [7.98, 8.18, 7.46], [9.4, 10.36, 4.35]]}}, "density": {"method": "The volume that VASP's r²SCAN+rVV10 gave after the learned potential's quench.", "known_error": "It was 4% from the measured density (root mean square) in 45 oxide glasses and dense films.", "g_per_cm3": 7.73}, "thermal_conductivity": {"method": "Calculated by the harmonic theory of Allen and Feldman, in r²SCAN+rVV10 without spin, by our plane-wave PAW DFT code. That relaxed the cell's atoms again at its volume, to 0.003 eV/Å, and found its force constants by perturbation theory, at 500 eV and Γ. They were interpolated to 4×4×4 wavevectors, with the long-ranged forces of the Born charges. A mode's diffusivity sums its couplings to the others by the heat flux, and we gave that sum's delta function a Gaussian's standard deviation of 0.98 meV, which is four spacings of the lower half of the modes. The modes have Bose–Einstein statistics, and the structure is frozen at every temperature. Anharmonicity, the long free paths of sound waves, any electrons' heat and a film's interfaces are left out.", "known_error": "It usually reads low, and it failed its check on films. For about 55 bulk oxide glasses at room temperature, it gave a median 0.8 of the measured value, and 0.65 to 1.1 for eight in ten. About a quarter of those were measured as diffusivities, which we multiplied by our own heat capacities. For 19 oxide and nitride films the median was 0.8 too, but that range was 0.5 to 1.6, and it predicted the changes between one laboratory's films no better than assuming none. In–Zn and In–Ga–Zn oxides read 0.45 to 0.75, and no oxide of Hf or Zr could be checked. Other temperatures are nearly unchecked, and the cold values can be much lower still, as Si₃N₄'s was at 100 K.", "at_300_k_w_per_m_k": 0.791, "along_x_y_and_z_at_300_k_w_per_m_k": [0.809, 0.8, 0.765], "by_temperature_w_per_m_k": {"100 K": 0.436, "150 K": 0.576, "200 K": 0.675, "250 K": 0.744, "300 K": 0.791, "400 K": 0.848, "500 K": 0.879, "600 K": 0.897}}, "dielectric_response": {"method": "Perturbation theory in r²SCAN+rVV10 by our DFT code, on a shifted 2×2×2 mesh, with the ions' part from the harmonic modes at Γ. One soft mode can dominate that part in a cell.", "known_error": "These weren't themselves checked against measurements. In 356 oxide cells both constants were a median 2% above those of a method in VASP, whose static constant erred by about 25% against measured oxides. That one was 1.6 to 1.8 times too high for five of nine films with much La or Zr, and only 0.4 to 0.6 of the four highest measured constants, those of Nb₂O₅, SrTa₂O₆, LaLuO₃ and a bismuth borate.", "electronic_dielectric_constant": 4.42, "static_dielectric_constant": 20.2, "mean_born_charges_e": {"Hf": 4.96, "In": 3.32, "O": -2.31}}, "run_times": ["r²SCAN+rVV10 relaxation, perturbation theory with a field and Allen–Feldman sums in our DFT code (103 atoms): 672 s on 16 vCPUs (AMD EPYC)."]}